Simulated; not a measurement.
{"formula": "YbAlPO", "space_group": "Pmc2_1", "property": "spin–orbit splittings at the band edges", "method": {"name": "r²SCAN with spin–orbit coupling", "program": "dft", "known_error": "In our tests on 11 semiconductors with no atom heavier than tellurium, r²SCAN's split-off energies were typically 5% under the measured ones (in Carrier and Wei, arXiv:cond-mat/0403409), while its gaps are usually too narrow, and its spin splittings have had only one test against measurement (Sakano et al., arXiv:1205.3005)."}, "notes": ["The bands, and so the gap, were made self-consistent with spin–orbit coupling, with no atom moved.", "The remaining notes are on the crystal's structure and ground state.", "r²SCAN binds trivalent Yb too weakly, by about 0.6 eV for each Yb atom beyond its usual error, and divalent YbCl₂ by 0.4, in our tests against measurement.", "r²SCAN puts ytterbium's filled 4f states too high, so the real gap may be much wider than r²SCAN's.", "With spin–orbit coupling a gap in r²SCAN is usually too narrow, so it needn't be nearer the real one than the gap without."], "values": {"r²SCAN_gap_without_the_coupling_eV": 0.18, "r²SCAN_gap_with_the_coupling_eV": 0.0}, "structure": {"cell": {"a": 4.009, "b": 6.641, "c": 5.594}, "sites": [["Yb", "2a", 0, 0.2114, 0], ["Al", "2b", 0.5, 0.3789, 0.4015], ["P", "2a", 0, 0.2153, 0.5032], ["O", "2b", 0.5, 0.3872, 0.0697]], "relaxed_in": "r²SCAN", "starting_structure": "a calculated one from the Open Quantum Materials Database"}, "ground_state": {"method": "r²SCAN", "program": "dft", "energy_above_hull_meV_per_atom": 125, "magnetic_order": "none"}, "notes_on_the_results": {"notes": ["With the coupling any gap is under 0.05 eV in this functional, so there are no band edges to tell of.", "The remaining notes are on the crystal's structure and ground state.", "Spin–orbit coupling takes the ground state's density of states at the Fermi level from 0.00 to 1.21 per eV per atom."]}, "run_times": {"this_property": ["r²SCAN+SOC single point with band energies (8 atoms, 90 k-points, with a search for the band edges over many further k-points): 35 s on 16 vCPUs (Intel Xeon)."]}}